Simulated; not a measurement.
{"formula": "UP2S6", "space_group": "P4_2/m", "property": "a calculation that gave no result", "of": {"calculation": "the dielectric response"}, "method": {"name": "the dielectric response, for the crystal as relaxed in r²SCAN+rVV10", "program": "dft"}, "notes": ["Perturbation theory here doesn't take r²SCAN+rVV10 with spin. So this calculation moves atoms for the vibrations and the Born charges, and takes the electronic permittivity from HSE06, or failing that from PBEsol. It also repeats the whole in PBEsol, for comparison.", "The remaining notes are on the crystal's structure and ground state.", "A partly filled 5f shell has several states in r²SCAN, and a calculation can end in one that is up to 0.1 eV per atom above the lowest, with another gap and another ranking of the magnetic orders.", "The ground state's moments on uranium are the spins alone, without the orbital moments that spin–orbit coupling brings. The real moments on uranium, and their order, may be quite different, or they may vanish.", "r²SCAN puts the filled 5f levels of uranium too high and the empty ones too low, so the real gap may be much wider than r²SCAN's.", "The ground state's two gaps alone don't show whether spin–orbit coupling has inverted the bands.", "With spin–orbit coupling a gap in r²SCAN+rVV10 is usually too narrow, unless the bands are inverted, so it needn't be nearer the real one than the gap without.", "r²SCAN+rVV10 can choose the wrong magnetic order, or give one to a crystal that really has none."], "structure": {"cell": {"a": 6.825, "c": 9.769}, "sites": [["U", "2e", 0, 0, 0.25], ["P", "4j", 0.0597, 0.3467, 0], ["S", "4j", 0.1831, 0.8271, 0], ["S", "8k", 0.218, 0.3203, 0.1731]], "relaxed_in": "r²SCAN+rVV10", "starting_structure": "a calculated one from the Materials Project"}, "ground_state": {"method": "r²SCAN+rVV10", "program": "dft", "energy_above_hull_meV_per_atom": 0, "magnetic_order": "ferromagnetic"}, "notes_on_the_results": {"notes": ["The electrons, or their response, did not reach self-consistency."]}, "run_times": {"this_calculation": ["r²SCAN+rVV10 finite-difference Γ-point phonons with their ground state, with its SCF unconverged, 2 runs (18 atoms, 96 k-points, spin-polarised): 11 to 19 min each on 16 vCPUs (AMD EPYC)."]}}